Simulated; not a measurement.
{"formula": "GaAlSb2", "space_group": "P-4m2", "property": "a dopant's or impurity's charge states, levels and formation energy", "of": {"defect": "Mo on Al's site"}, "series": ["Guests on Al's site in GaAlSb2 (P-4m2)", "Mo on Al's site in different crystals"], "results": {"r²SCAN+rVV10": {"method": {"name": "r²SCAN+rVV10 supercell at one k-point, searched from several starting structures in PBEsol, corrected for its size, and set against HSE06's band edges, with the energies of the states that are stable or nearly so from a larger supercell of 96 atoms at four k-points", "program": "VASP 6.6.1 for the supercells and the alignment of the band edges, and our DFT code for the host's permittivities, gap in HSE06 and competing phases, with our own scripts for the search, the relaxations and the size correction", "known_error": "As it's run here, against 33 measured levels of 4d and 5d metals on a site (21 in Si or Ge), this method was 0.18 eV off on average, or 14% of the gap (35% at worst), and mostly too high, where guessing mid-gap is 26% off. Any that it didn't find in the gap (5) count as at its edge. That passed our mark. The tests of the method as it's run here weren't blind: the calculation, and our rules for which values count, were refined after results on those cases had been seen, though nothing was fitted to them. Formation energies were checked only for 8 interstitial 3d metals in Si, and were 0.43 eV (16%) from measured ones on average, and mostly too low.", "formation_energies": "They are VASP's, all raised by 0.01 eV, which is our DFT code's difference from it on single points at a charge of +1, each with its own elements. That is because VASP's PAW files here are lighter."}, "values": {"host_band_gap_in_HSE06_eV": 1.09, "stable_charges": [1, 0, -1], "transition_levels": [{"charges": "+1/0", "above_valence_band_eV": 0.67, "below_conduction_band_eV": 0.42}, {"charges": "0/-1", "above_valence_band_eV": 0.97, "below_conduction_band_eV": 0.12}], "formation_energy_with_fermi_level_at_valence_band_top_eV": {"+1": 2.18, "0": 2.86, "-1": 3.82, "-2": 5.39}, "formation_energy_with_fermi_level_in_mid_gap_eV": 2.73, "growth_for_these_energies": {"favours_the_defect": "most", "chemical_potentials_from_elements_at_0_K_eV": {"Mo": -0.18, "Al": -0.48}, "in_equilibrium_with": ["elemental Sb", "solid AlSb from the Materials Project", "solid Mo₃Al from the Materials Project"]}, "unpaired_electrons": {"+1": 2, "0": null, "-1": null}, "capture_of_a_carrier": {"check_of_the_relaxation_energy": {"method": "r²SCAN+rVV10 in VASP, on its own structures, corrected for each cell's size", "in_the_first_supercell_at_one_k_point_eV": 0.18, "in_96_atoms_with_four_k_points_eV": 0.16}, "charge_before": 0, "captures": "hole", "zero_phonon_line_eV": 0.67, "relaxation_energy_eV": 0.18, "mean_phonon_energy_meV": 16, "huang_rhys_factor": 10.7, "classical_barrier_to_nonradiative_capture_eV": 0.35, "emission_peak_if_radiative_eV": 0.5, "emission_width_at_300_K_eV": 0.23}}, "bader_charges": {"method": "Bader's partition of r²SCAN+rVV10's density in our DFT code, on VASP's structures and spins, in units of e. They are usually much smaller than formal charges.", "by_the_cell's_charge": {"+1": {"guest": 0.59, "atom_that_it_replaces": 1.84, "nearest_neighbours": [{"element": "Sb", "count": 4, "mean_charge": -0.74, "in_the_perfect_crystal": -1.12}]}, "0": {"guest": 0.56, "atom_that_it_replaces": 1.84, "nearest_neighbours": [{"element": "Sb", "count": 4, "mean_charge": -0.79, "in_the_perfect_crystal": -1.12}]}, "−1": {"guest": 0.4, "atom_that_it_replaces": 1.84, "nearest_neighbours": [{"element": "Sb", "count": 4, "mean_charge": -0.76, "in_the_perfect_crystal": -1.12}]}}}, "second_code": {"method": "Our DFT code repeated the stable states in r²SCAN+rVV10 as single points on VASP's structures and spins, with its own PAW files and its own energies of the elements. It then searched each for a lower electronic state, with the spin free and the atoms held. The structures, the band edges, any change in a larger supercell and any hydrogen-like estimate are taken from the first calculation, so those aren't checked.", "levels_above_valence_band": {"(+1/0)": {"VASP_eV": 0.67, "dft_eV": 0.67, "difference_as_percent_of_the_gap": 0.1}, "(0/−1)": {"VASP_eV": 0.97, "dft_eV": 1.0, "difference_as_percent_of_the_gap": 3.2}}, "formation_energy_from_the_elements_in_mid_gap": {"VASP_eV": 3.02, "dft_eV": 3.03, "difference_as_percent": 0.4}, "search_by_charge": {"+1": "It found no state more than 0.05 eV lower.", "0": "It found no state more than 0.05 eV lower.", "−1": "It found no state more than 0.05 eV lower."}}}, "HSE06": {"method": {"name": "HSE06 supercell at one k-point, with the atoms relaxed from where r²SCAN+rVV10 left them after a search in PBEsol, and corrected for its size, with r²SCAN+rVV10's changes of energy in a larger supercell of 96 atoms at four k-points", "program": "Our DFT code, after the semilocal runs in VASP 6.6.1, with our own scripts for the search, the relaxations and the size correction", "known_error": "As it's run here, against 33 measured levels of 4d and 5d metals on a site (21 in Si or Ge), this method was 0.12 eV off on average, or 10% of the gap (32% at worst), and mostly too high, where guessing mid-gap is 26% off. Any that it didn't find in the gap (6) count as at its edge. That passed our mark. The tests of the method as it's run here weren't blind: the calculation, and our rules for which values count, were refined after results on those cases had been seen, though nothing was fitted to them."}, "values": {"host_band_gap_eV": 1.09, "stable_charges": [1, 0, -1], "transition_levels": [{"charges": "+1/0", "above_valence_band_eV": 0.49, "below_conduction_band_eV": 0.6}, {"charges": "0/-1", "above_valence_band_eV": 0.94, "below_conduction_band_eV": 0.16}], "capture_of_a_carrier": {"charge_before": 1, "captures": "electron", "zero_phonon_line_eV": 0.6, "relaxation_energy_eV": 0.17, "mean_phonon_energy_meV": 17, "huang_rhys_factor": 10.0, "classical_barrier_to_nonradiative_capture_eV": 0.27, "emission_peak_if_radiative_eV": 0.43, "emission_width_at_300_K_eV": 0.23}}}, "DD-RSH-CAM": {"method": {"name": "DD-RSH-CAM supercell at one k-point, with the atoms relaxed from where r²SCAN+rVV10 left them after a search in PBEsol, and corrected for its size, with r²SCAN+rVV10's changes of energy in a larger supercell of 96 atoms at four k-points", "program": "Our DFT code, after the semilocal runs in VASP 6.6.1, with our own scripts for the search, the relaxations and the size correction", "known_error": "As it's run here, against 31 measured levels of 4d and 5d metals on a site (21 in Si or Ge), this method was 0.17 eV off on average, or 13% of the gap (32% at worst), and mostly too high, where guessing mid-gap is 25% off. Any that it didn't find in the gap (6) count as at its edge. That passed our mark. It gave no value for 2 more. The tests of the method as it's run here weren't blind: the calculation, and our rules for which values count, were refined after results on those cases had been seen, though nothing was fitted to them."}, "values": {"host_band_gap_eV": 1.16, "stable_charges": [1, 0, -1], "transition_levels": [{"charges": "+1/0", "above_valence_band_eV": 0.46, "below_conduction_band_eV": 0.71}, {"charges": "0/-1", "above_valence_band_eV": 0.92, "below_conduction_band_eV": 0.24}], "capture_of_a_carrier": {"charge_before": 1, "captures": "electron", "zero_phonon_line_eV": 0.71, "relaxation_energy_eV": 0.18, "mean_phonon_energy_meV": 16, "huang_rhys_factor": 11.0, "classical_barrier_to_nonradiative_capture_eV": 0.38, "emission_peak_if_radiative_eV": 0.52, "emission_width_at_300_K_eV": 0.23}}}}, "formation_energy_from_the_elements_in_mid_gap": {"about": "The guest comes from its element at 0 K, and any atom that it replaces returns to its own, so no compound limits their chemical potentials. The Fermi level is in the middle of HSE06's gap, and each method has its own lowest charge there. The elements have r²SCAN's structures and magnetic orders in each method, but for weak moments and moves worth under 0.05 eV, and any change that r²SCAN found in a larger supercell is added in each, unless the notes on HSE06 say otherwise. Unless it's noted otherwise, the r²SCAN and rev-vdW-DF2 values are VASP's, shifted by our DFT code's difference from it on single points in r²SCAN. The HSE06 value comes from the same code and supercells as its levels, with no dispersion forces. The rev-vdW-DF2 value comes from single points in VASP on r²SCAN's structures and spins, at each charge within 0.5 eV of the lowest in r²SCAN. HSE06's and rev-vdW-DF2's formation energies haven't been checked against measurements. The charge in mid-gap is +1 in r²SCAN+rVV10, 0 in HSE06, +1 in rev-vdW-DF2. HSE06's value rests on elemental Mo, and a hybrid is poorly suited to a metal with partly filled d bands.", "r²SCAN+rVV10": {"program": "VASP, shifted towards our DFT code", "charge": 1, "energy_eV": 3.03}, "HSE06": {"program": "our DFT code", "charge": 0, "energy_eV": 3.15, "by_charge_with_fermi_level_at_valence_band_top_eV": {"+1": 2.65, "0": 3.15, "−1": 4.08}}, "rev-vdW-DF2": {"program": "VASP, shifted towards our DFT code", "charge": 1, "energy_eV": 3.29}, "agreement": {"on_the_sign": "they agree", "spread_eV": 0.26, "spread_as_percent_of_the_mean_size": 8}}, "explaining_quantities": {"about": "These are for the first supercell, and the charges that came out stable, except those whose energy is only an estimate. Each functional relaxes from the last one's structure, and stops once it's predicted to gain under 8 meV more (16 in r²SCAN, after its first step), so distances may be a few hundredths of an Å off its own minimum, or still the last one's. One k-point can split bonds that should be equal, by as much as 6% for a soft centre in a narrow gap, and so a splitting of that size doesn't show a real distortion. A guest's move off its site may be false too. Orbitals are Kohn–Sham ones at the supercell's one k-point, which misses the band edges, and count from that functional's own valence-band top with no correction for the cell's charge, so they aren't transition levels. The nearest atoms needn't all be bonded.", "host_band_edges_on_r²SCAN+rVV10's_structure_with_the_mean_potentials_aligned": {"r²SCAN+rVV10": {"valence_band_top_eV": 0.0, "conduction_band_bottom_eV": 0.73}, "HSE06": {"valence_band_top_eV": -0.23, "conduction_band_bottom_eV": 0.86}}, "host_static_permittivity_in_r²SCAN_principal_values": [13.6, 13.6, 13.6], "r²SCAN+rVV10": {"moments_and_shares": "within VASP's atomic spheres", "nearest_atoms_of_the_replaced_atom_Å": {"Sb": [2.66, 2.66, 2.66, 2.66]}, "by_charge": {"+1": {"nearest_atoms_Å": {"Sb": [2.67, 2.68, 2.68, 2.68]}, "guest_off_its_site_Å": 0.06, "largest_move_of_a_host_atom_Å": 0.06, "the_cell's_moment_μB": 2, "moment_on_the_guest_μB": 1.88, "highest_filled_orbital": {"eV": -0.33, "percent_on_the_guest": 8}, "lowest_empty_orbital": {"eV": 0.69, "percent_on_the_guest": 54}}, "0": {"is_settled": false, "nearest_atoms_Å": {"Sb": [2.69, 2.69, 2.69, 2.69]}, "guest_off_its_site_Å": 0.12, "largest_move_of_a_host_atom_Å": 0.15, "the_cell's_moment_μB": 3, "moment_on_the_guest_μB": 2.37, "highest_filled_orbital": {"eV": 0.36, "percent_on_the_guest": 52}, "lowest_empty_orbital": {"eV": 0.87, "percent_on_the_guest": 52}}, "-1": {"is_settled": false, "nearest_atoms_Å": {"Sb": [2.62, 2.62, 2.62, 2.62]}, "guest_off_its_site_Å": 0.03, "largest_move_of_a_host_atom_Å": 0.07, "the_cell's_moment_μB": 0, "highest_filled_orbital": {"eV": 0.49, "percent_on_the_guest": 77}, "lowest_empty_orbital": {"eV": 1.29, "percent_on_the_guest": 44}}}}, "HSE06": {"moments_and_shares": "Hirshfeld's and Voronoi's, in our DFT code", "nearest_atoms_of_the_replaced_atom_Å": {"Sb": [2.65, 2.65, 2.66, 2.66]}, "by_charge": {"+1": {"no_atom_moved_in_this_functional": true, "nearest_atoms_Å": {"Sb": [2.67, 2.67, 2.68, 2.68]}, "guest_off_its_site_Å": 0.06, "largest_move_of_a_host_atom_Å": 0.06, "the_cell's_moment_μB": 2, "moment_on_the_guest_μB": 2.01, "highest_filled_orbital": {"eV": -0.36, "percent_on_the_guest": 4}, "lowest_empty_orbital": {"eV": 0.98, "percent_on_the_guest": 37}}, "0": {"nearest_atoms_Å": {"Sb": [2.69, 2.69, 2.69, 2.69]}, "guest_off_its_site_Å": 0.12, "largest_move_of_a_host_atom_Å": 0.16, "the_cell's_moment_μB": 3, "moment_on_the_guest_μB": 2.56, "highest_filled_orbital": {"eV": 0.2, "percent_on_the_guest": 32}, "lowest_empty_orbital": {"eV": 1.19, "percent_on_the_guest": 37}}, "-1": {"nearest_atoms_Å": {"Sb": [2.71, 2.71, 2.72, 2.73]}, "guest_off_its_site_Å": 0.08, "largest_move_of_a_host_atom_Å": 0.12, "the_cell's_moment_μB": 4, "moment_on_the_guest_μB": 3.09, "highest_filled_orbital": {"eV": 0.55, "percent_on_the_guest": 34}, "lowest_empty_orbital": {"eV": 1.38, "percent_on_the_guest": 34}}}}, "DD-RSH-CAM": {"moments_and_shares": "Hirshfeld's and Voronoi's, in our DFT code", "nearest_atoms_of_the_replaced_atom_Å": {"Sb": [2.65, 2.65, 2.65, 2.65]}, "by_charge": {"+1": {"nearest_atoms_Å": {"Sb": [2.67, 2.67, 2.67, 2.67]}, "guest_off_its_site_Å": 0.07, "largest_move_of_a_host_atom_Å": 0.07, "the_cell's_moment_μB": 2, "moment_on_the_guest_μB": 2.17, "highest_filled_orbital": {"eV": -0.34, "percent_on_the_guest": 4}, "lowest_empty_orbital": {"eV": 0.97, "percent_on_the_guest": 35}}, "0": {"nearest_atoms_Å": {"Sb": [2.69, 2.69, 2.69, 2.7]}, "guest_off_its_site_Å": 0.13, "largest_move_of_a_host_atom_Å": 0.17, "the_cell's_moment_μB": 3, "moment_on_the_guest_μB": 2.69, "highest_filled_orbital": {"eV": 0.14, "percent_on_the_guest": 28}, "lowest_empty_orbital": {"eV": 1.2, "percent_on_the_guest": 35}}, "-1": {"nearest_atoms_Å": {"Sb": [2.71, 2.71, 2.73, 2.73]}, "guest_off_its_site_Å": 0.05, "largest_move_of_a_host_atom_Å": 0.11, "the_cell's_moment_μB": 4, "moment_on_the_guest_μB": 3.2, "highest_filled_orbital": {"eV": 0.48, "percent_on_the_guest": 32}, "lowest_empty_orbital": {"eV": 1.39, "percent_on_the_guest": 33}}}}}, "structure": {"host": {"relaxed_in": "r²SCAN+rVV10", "relaxed_by": "our DFT code", "cell": {"a": 4.338, "c": 6.129}, "sites": [["Ga", "1a", 0, 0, 0], ["Al", "1c", 0.5, 0.5, 0.5], ["Sb", "2g", 0, 0.5, 0.2487]], "starting_structure": "an ordered model of a disordered alloy, made by putting other elements into a structure from the Materials Project or the Crystallography Open Database and relaxing it with the learned potential PET-OMat"}, "defect_in_r²SCAN+rVV10": {"supercell_vectors_Å": [[-4.338, -8.677, -6.129], [4.338, -8.677, 6.129], [-8.677, 4.338, 6.129]], "the_16_nearest_atoms_from_the_guest_by_charge_Å": {"+1": [["Sb", 2.14, -0.01, -1.61], ["Sb", -2.16, -0.01, -1.59], ["Sb", -0.02, 2.22, 1.5], ["Sb", -0.02, -2.23, 1.5], ["Ga", 2.19, 2.16, 3.01], ["Ga", 2.18, -2.17, 3.01], ["Al", 4.32, -0.02, -0.04], ["Ga", -2.22, 2.16, 3.02], ["Ga", -2.22, -2.18, 3.03], ["Al", -4.35, -0.01, -0.03], ["Al", 0.01, 4.37, -0.1], ["Al", -0.01, -4.38, -0.1], ["Ga", -2.16, 2.19, -3.13], ["Ga", 2.14, -2.21, -3.14], ["Ga", 2.16, 2.19, -3.14], ["Ga", -2.17, -2.2, -3.14]], "0, not settled": [["Sb", -0.03, 2.14, 1.63], ["Sb", 2.3, -0.01, -1.39], ["Sb", -0.01, -2.15, 1.63], ["Sb", -2.32, 0.0, -1.38], ["Ga", 2.17, 2.16, -2.94], ["Ga", 2.16, -2.18, -2.93], ["Ga", -2.19, -2.17, -2.94], ["Ga", -2.19, 2.16, -2.94], ["Al", -0.03, 4.33, 0.1], ["Al", 0.01, -4.34, 0.09], ["Ga", 2.16, 2.17, 3.16], ["Ga", 2.16, -2.17, 3.16], ["Ga", -2.19, 2.16, 3.17], ["Ga", -2.18, -2.17, 3.17], ["Al", 4.45, -0.01, 0.13], ["Al", -4.47, -0.01, 0.13]], "-1, not settled": [["Sb", -2.12, -0.02, -1.54], ["Sb", 0.02, 2.15, 1.5], ["Sb", 2.14, -0.01, -1.52], ["Sb", 0.01, -2.16, 1.49], ["Ga", -2.14, 2.18, 3.05], ["Al", -4.32, 0.0, -0.02], ["Ga", -2.13, -2.18, 3.06], ["Ga", 2.18, 2.18, 3.04], ["Ga", 2.16, -2.19, 3.04], ["Ga", -2.14, 2.15, -3.09], ["Al", 0.02, 4.33, -0.03], ["Al", 4.34, 0.0, -0.01], ["Al", 0.01, -4.34, -0.03], ["Ga", -2.15, -2.18, -3.09], ["Ga", 2.19, -2.16, -3.08], ["Ga", 2.2, 2.14, -3.09]]}}}, "notes": {"on all the methods": ["Charges from +3 to −3 were calculated, in a supercell of 48 atoms whose images lie 11.5 Å apart. There, at one mean-value k-point, away from Γ, VASP relaxed 40 defect structures with PBEsol, and then, with r²SCAN+rVV10, the best at each charge that the defect held. A relaxation stops, often at its first step in the second functional, once it is predicted to gain under 4 meV more in the first or 8 meV in the second (16 after its first step), and that gain is counted. One that runs out of steps may have up to 50 meV left. The size correction (after Kumagai and Oba) uses a static permittivity of 13.6. Of the structures in PBEsol, 12 began from random distortions, at charges of +1, 0 and −1. Where PBEsol left other forms near the best there, the lowest few were relaxed in r²SCAN+rVV10 too. That stage found no clearly lower state that is counted. Afterwards the best structure was relaxed again in r²SCAN+rVV10 with another net moment: 4 μB at −1, 5 μB at −2 and 4 μB at −3. Such starting structures were picked by the spins that a hybrid or a second code had found in a first pass, by close d orbitals, or by the next charge's new spin. That gave a lower state, in the first supercell by 0.09 eV at −2 (from 1 to 5 μB) and 0.05 eV at −3 (from 2 to 4 μB). At the end the best structure was also tried with the net moment that a hybrid had found in a first pass: 4 μB at −1. That one was relaxed in r²SCAN+rVV10 in the first supercell and, if it was sound there, in the larger one, which decides. At −1 it gave no clearly lower state that is counted in r²SCAN+rVV10.", "Only the nearest neighbours are listed, so longer bonds may be left out.", "Every value leaves out spin–orbit coupling, which in r²SCAN+rVV10 narrows the host's gap by 0.21 eV (28%).", "The host was relaxed with its symmetry kept. On a coarser k-mesh that both codes took, VASP's gap with the supercell's PAW files differs from our DFT code's in HSE06 by +0.032 eV (+2.9%), and in DD-RSH-CAM by +0.132 eV (+11.2%). The conduction-band bottom is set by our DFT code's gap, so depths below it from VASP's cells would change by as much against VASP's own.", "DD-RSH-CAM's share of exact exchange comes from the electronic permittivity in r²SCAN, and wasn't made self-consistent. Fitted to the screening in the random-phase approximation on r²SCAN's bands, its inverse range is 1.15 Å⁻¹.", "The search can still miss a lower structure. In 91 settled defects of a random sample, twelve further random starting structures at each charge that they held lowered the least energy at some Fermi level by over 0.1 eV in 11, in r²SCAN's first supercell. The median of those falls was 0.4 eV (17% of the gap), and the largest 1.9 eV. Counting unstable charges too, 27 of 424 states fell by over 0.1 eV. This record's values include no such further random structures.", "To scale any error here, 0.1 eV is 9.1% of this crystal's gap in HSE06. The tests and other runs of ours that the methods' notes cite mostly used earlier builds of the programs."], "on r²SCAN+rVV10": ["At a charge of −1, HSE06's search found another spin lower, by up to 0.23 eV. That may not have been run or counted in r²SCAN, so its energy there may be too high, and a level wrong or missing.", "Aligned by the mean electrostatic potential, HSE06's valence-band top lies 0.23 eV below r²SCAN+rVV10's, and its conduction-band bottom 0.13 eV above r²SCAN+rVV10's, whose gap is 0.73 eV with the supercell's settings. Unless it is said below, a deep level stays put while those edges move, so its depth changes by that edge's shift.", "With r²SCAN+rVV10, VASP also relaxed the states that are stable or nearly so in a larger supercell, of 96 atoms whose images lie 15.0 Å apart, and corrected them likewise. That changed their energies by +0.12 eV at +1, +0.14 eV at 0 and +0.09 eV at −1. In that cell they and the perfect crystal were last relaxed with four k-points in place of one, which by itself changed their energies by up to 0.08 eV. The results include those changes, while the structures and the relaxation that follows a capture are the first cell's. Any other charge takes the change of the nearest one that was repeated. Counting from the valence-band top, the first cell alone gave (+1/0) at 0.66 eV; (0/−1) at 1.02 eV. A still larger cell might move the formation energy by up to as much again, either way.", "At a charge of +1, with two unpaired electrons and 83% of the atoms' spin on one Mo, it has 4 Sb at 2.68 Å, where Al had 4 Sb at 2.66 Å. At a charge of 0, with three unpaired electrons and 84% of the atoms' spin on one Mo, it has 4 Sb at 2.69 Å, where Al had 4 Sb at 2.66 Å. At a charge of −1, it has 4 Sb at 2.62 Å, where Al had 4 Sb at 2.66 Å.", "These energies put the crystal 4 meV per atom above its competing phases of other formulas, which is within the functional's error, so it is taken as level with them, which narrows the chemical potentials' range or fixes them.", "At a charge of 0 the defect can capture a hole from the valence-band top, which frees 0.67 eV. The atoms then move, by 4.2 amu^½ Å in mass-weighted distance, and give 0.18 eV to phonons, so the emission peaks at 0.50 eV. Of that relaxation, 0.02 eV is the correction for the cell's size, mostly for the ions' polarisation beyond it. The motion and its forces are only those within the cell. By the forces that set off that motion, the phonons' mean energy is 16 meV, and so the Huang–Rhys factor is 11. That makes the band 0.13 eV wide at half its height in the cold, and 0.23 eV at 300 K. The two states' parabolas cross 0.35 eV up, which is the classical barrier to capture without light. Any error in HSE06's gap passes into these energies. Stiff modes rule the phonons' mean energy, so the Huang–Rhys factor is a lower bound. This isn't the light of a transition within Mo's own d or f shells, which wasn't calculated. In our tests of an earlier version of this method in GaN, emission peaks were 0.15 to 0.9 eV too low, or 4 to 26% of its gap.", "Where Mo has a partly filled d or f shell, its levels are less sure, since r²SCAN misplaces such a shell. The spin isn't settled, since in the first supercell, with one unpaired electron the charge of 0 lies only about 0.01 eV higher than with three; and with four unpaired electrons the charge of −1 lies only about 0.06 eV higher than with none.", "With the Fermi level at the valence-band top, the formation energy is 3.53 eV at a charge of +3 and 7.43 eV at −3. By these runs those charges are never stable, and in a larger cell the defect may not keep them.", "At a charge of −2, where it isn't stable, the last carriers may be the band's own, which only so small a cell holds near the defect. The level (0/−1) lies inside r²SCAN's own conduction band, and would leave the gap if it moved with that edge to HSE06's.", "The chemical potentials rest on energies at 0 K in r²SCAN+rVV10, by our DFT code, of the elements, the host and any competing phases, each relaxed within its symmetry and searched for lower magnetic states in small cells. Those phases were picked from lists of known and predicted crystals by earlier calculations and learned potentials' estimates, so one may have been missed. Unmeasured cells that seem to be only the host with a little of the guest weren't counted."], "on HSE06": ["Our DFT code then relaxed the perfect cell and twelve of the defect's structures in HSE06, on the same lattice but without dispersion forces. The perfect cell's atoms moved by up to 0.01 Å, which gained 0.00 eV, and the defect's structures were given the same moves beforehand. The valence-band top and the gap of 1.09 eV are HSE06's by our DFT code for the crystal's own cell, whose atoms were relaxed likewise, but on a k-mesh and with its symmetry kept. That hardly changed the gap.", "At each structure's end our DFT code searched for a lower electronic state, with the net spin free. The atoms were held in that search, so it can miss a state that is lower only once they have moved. At a charge of +3 it found a state 0.26 eV lower, with a net moment of 2.0 μB, which isn't counted, since a carrier is in a band or a wide orbital there, which gains too much by exchange with itself in so small a cell. At a charge of −1 the state that counts is that search's, with four unpaired electrons, and lies 0.23 eV below the state with two unpaired electrons from which the search began, which is part of its gain on relaxing.", "With r²SCAN+rVV10, VASP also relaxed the states that are stable or nearly so in a larger supercell, of 96 atoms whose images lie 15.0 Å apart, and corrected them likewise. That changed their energies by +0.12 eV at +1, +0.14 eV at 0 and +0.09 eV at −1. In that cell they and the perfect crystal were last relaxed with four k-points in place of one, which by itself changed their energies by up to 0.08 eV. HSE06 wasn't run in that cell, and its energies at those charges are given the same changes. Any other charge takes the change of the nearest one that was repeated. But the hybrid's state takes +0.12 eV at −1 instead, which is r²SCAN+rVV10's change for another of its structures or spins.", "As the Fermi level rises through the gap, the defect's charge goes from +1 to 0, then −1. (+1/0) lies 0.49 eV above the valence-band top and 0.60 eV below the conduction-band bottom. (0/−1) lies 0.94 eV above the valence-band top and 0.16 eV below the conduction-band bottom.", "Counting from the valence-band top, the study from r²SCAN+rVV10's energies, in the same gap, has (+1/0) at 0.67 eV; (0/−1) at 0.97 eV.", "At a charge of +1, with two unpaired electrons and 88% of the atoms' spin on one Mo, it has 4 Sb at 2.67 Å, where Al had 4 Sb at 2.66 Å. At a charge of 0, with three unpaired electrons and 84% of the atoms' spin on one Mo, it has 4 Sb at 2.69 Å, where Al had 4 Sb at 2.66 Å. At a charge of −1, with four unpaired electrons and 77% of the atoms' spin on one Mo, it has 4 Sb at 2.72 Å, where Al had 4 Sb at 2.66 Å.", "The defect's own relaxation in HSE06 gained 0.02 eV at +3, 0.00 eV at +1, 0.01 eV at 0, 0.24 eV at −1, 0.01 eV at −2 and 0.03 eV at −3.", "At a charge of +1 the defect can capture an electron from the conduction-band bottom, which frees 0.60 eV. The atoms then move, by 4.5 amu^½ Å in mass-weighted distance, and give 0.17 eV to phonons, so the emission peaks at 0.43 eV. By the forces that set off that motion, the phonons' mean energy is 17 meV, and so the Huang–Rhys factor is 10.0. That makes the band 0.13 eV wide at half its height in the cold, and 0.23 eV at 300 K. The two states' parabolas cross 0.27 eV up, which is the classical barrier to capture without light. Any error in HSE06's gap passes into these energies. Stiff modes rule the phonons' mean energy, so the Huang–Rhys factor is a lower bound. This isn't the light of a transition within Mo's own d or f shells, which wasn't calculated. This hybrid's light, as it's calculated here, wasn't checked against measurement.", "Where Mo has a partly filled d or f shell, its levels are less sure, since its starting structures and spins come from semilocal functionals, and a hybrid too can misplace such a shell."], "on DD-RSH-CAM": ["Our DFT code then relaxed the perfect cell and twelve of the defect's structures in DD-RSH-CAM, on the same lattice but without dispersion forces. The perfect cell's atoms moved by up to 0.02 Å, which gained 0.02 eV, and the defect's structures were given the same moves beforehand. The valence-band top and the gap of 1.16 eV are DD-RSH-CAM's by our DFT code for the crystal's own cell, whose atoms were relaxed likewise, but on a k-mesh and with its symmetry kept. That narrowed the gap by 0.01 eV. DD-RSH-CAM's share of exact exchange falls from 100% at short range to 8% at long range, which is the inverse of the crystal's electronic permittivity, and is half way between at 0.4 Å.", "At each structure's end our DFT code searched for a lower electronic state, with the net spin free. The atoms were held in that search, so it can miss a state that is lower only once they have moved. At a charge of +3 it found a state 0.46 eV lower, with a net moment of 2.0 μB, which isn't counted, since a carrier is in a band or a wide orbital there, which gains too much by exchange with itself in so small a cell. At a charge of −1 the state that counts is that search's, with four unpaired electrons, and lies 0.29 eV below the state with no net spin from which the search began, which is part of its gain on relaxing.", "With r²SCAN+rVV10, VASP also relaxed the states that are stable or nearly so in a larger supercell, of 96 atoms whose images lie 15.0 Å apart, and corrected them likewise. That changed their energies by +0.12 eV at +1, +0.14 eV at 0 and +0.09 eV at −1. In that cell they and the perfect crystal were last relaxed with four k-points in place of one, which by itself changed their energies by up to 0.08 eV. DD-RSH-CAM wasn't run in that cell, and its energies at those charges are given the same changes. Any other charge takes the change of the nearest one that was repeated. But the hybrid's state takes +0.12 eV at −1 instead, which is r²SCAN+rVV10's change for another of its structures or spins.", "As the Fermi level rises through the gap, the defect's charge goes from +1 to 0, then −1. (+1/0) lies 0.46 eV above the valence-band top and 0.71 eV below the conduction-band bottom. (0/−1) lies 0.92 eV above the valence-band top and 0.24 eV below the conduction-band bottom.", "Counting from the valence-band top, the study from r²SCAN+rVV10's energies, in HSE06's gap of 1.1 eV, has (+1/0) at 0.67 eV; (0/−1) at 0.97 eV. That puts (+1/0) 0.42 eV and (0/−1) 0.13 eV below HSE06's conduction-band bottom.", "At a charge of +1, with two unpaired electrons and 87% of the atoms' spin on one Mo, it has 4 Sb at 2.67 Å, where Al had 4 Sb at 2.65 Å. At a charge of 0, with three unpaired electrons and 87% of the atoms' spin on one Mo, it has 4 Sb at 2.70 Å, where Al had 4 Sb at 2.65 Å. At a charge of −1, with four unpaired electrons and 80% of the atoms' spin on one Mo, it has 4 Sb at 2.71 to 2.73 Å, where Al had 4 Sb at 2.65 Å.", "The defect's own relaxation in DD-RSH-CAM gained 0.02 eV at +3, 0.00 eV at +1, 0.01 eV at 0, 0.30 eV at −1, 0.02 eV at −2 and 0.06 eV at −3.", "At a charge of +1 the defect can capture an electron from the conduction-band bottom, which frees 0.71 eV. The atoms then move, by 4.7 amu^½ Å in mass-weighted distance, and give 0.18 eV to phonons, so the emission peaks at 0.52 eV. By the forces that set off that motion, the phonons' mean energy is 16 meV, and so the Huang–Rhys factor is 11. That makes the band 0.13 eV wide at half its height in the cold, and 0.23 eV at 300 K. The two states' parabolas cross 0.38 eV up, which is the classical barrier to capture without light. Any error in DD-RSH-CAM's gap passes into these energies. Stiff modes rule the phonons' mean energy, so the Huang–Rhys factor is a lower bound. This isn't the light of a transition within Mo's own d or f shells, which wasn't calculated. This hybrid's light, as it's calculated here, wasn't checked against measurement.", "Where Mo has a partly filled d or f shell, its levels are less sure, since its starting structures and spins come from semilocal functionals, and a hybrid too can misplace such a shell."]}, "run_times": ["HSE06 single point, with a search for lower states, in our DFT code, 2 runs (48 atoms): 128 to 617 s each on 8 vCPUs (AMD EPYC).", "HSE06 relaxation, with a search for lower states, in our DFT code, 14 runs (48 atoms): 73 to 3,306 s each on 8 vCPUs (AMD EPYC, Intel Xeon).", "HSE06 band edges of the host in our DFT code (4 atoms): 7 s on 16 vCPUs (AMD EPYC).", "HSE06 relaxation of the host's own cell in our DFT code (4 atoms): 20 s on 8 vCPUs (Intel Xeon).", "HSE06 band edges of the host in our DFT code (4 atoms): 28 s on 8 vCPUs (Intel Xeon).", "DD-RSH-CAM single point, with a search for lower states, in our DFT code, 2 runs (48 atoms): 149 to 597 s each on 8 vCPUs (AMD EPYC, Intel Xeon).", "DD-RSH-CAM relaxation, with a search for lower states, in our DFT code, 14 runs (48 atoms): 109 to 3,457 s each on 8 vCPUs (AMD EPYC, Intel Xeon).", "DD-RSH-CAM band edges of the host in our DFT code (4 atoms): 7 s on 16 vCPUs (AMD EPYC).", "DD-RSH-CAM relaxation of the host's own cell in our DFT code (4 atoms): 11 s on 8 vCPUs (AMD EPYC).", "DD-RSH-CAM band edges of the host in our DFT code (4 atoms): 43 s on 8 vCPUs (Intel Xeon).", "HSE06 single point of a reference in our DFT code, 2 runs (1 atoms): 11 s each on 8 vCPUs (AMD EPYC).", "r²SCAN+rVV10 single point, with a search for lower states, in our DFT code, 4 runs (48 atoms): 52 to 113 s each on 8 vCPUs (AMD EPYC).", "r²SCAN+rVV10 single point of a reference in our DFT code, 2 runs (1 atoms): 2 to 4 s each on 8 vCPUs (AMD EPYC)."]}